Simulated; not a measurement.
{"material": "amorphous Si₅₄Al₂₆La₁₄B₆ oxynitride with 45% N", "nominal_atomic_percent": {"Al": 10.63, "B": 2.45, "La": 5.73, "N": 26.59, "O": 32.5, "Si": 22.09}, "how_its_cells_were_made": "The learned potential PET-MAD-S 1.6 cooled 6 melts of about 101 atoms (starting temperature 4000 to 4300 K) at 110 to 120 K/ps, with its pressure corrected to DFT's, to 45% of their starting temperature, and then to 300 K in a few ps. VASP, in r²SCAN+rVV10 without spin, then relaxed each glass's atoms and volume at 0 K. Springs kept the hot anions from pairing. So fast a quench leaves more disorder than a real glass has, and the composition may really crystallise or unmix.", "cell": "Number 5 of 6. One cell's values scatter about the glass's.", "atoms_in_the_cell": {"Al": 11, "B": 2, "La": 6, "N": 27, "O": 34, "Si": 23}, "structure": {"method": "A learned potential's quench, last relaxed in r²SCAN+rVV10 by our DFT code.", "cubic_cell_side_angstrom": 11.026, "positions_angstrom": {"Al": [[8.46, 8.24, 4.0], [9.1, 6.8, 1.09], [2.12, 8.39, 5.84], [4.41, 9.61, 5.52], [0.92, 2.22, 4.21], [2.86, 9.81, 8.37], [10.19, 2.42, 7.87], [3.47, 8.58, 2.45], [9.32, 3.37, 2.4], [9.01, 10.32, 5.4], [1.05, 3.16, 1.62]], "B": [[5.17, 4.04, 2.53], [1.9, 1.82, 8.13]], "La": [[6.29, 0.87, 3.26], [7.37, 1.36, 10.93], [1.49, 5.17, 7.91], [0.66, 9.0, 0.44], [8.46, 5.03, 8.73], [2.48, 5.23, 4.16]], "N": [[1.37, 9.19, 9.24], [10.83, 6.81, 0.73], [1.52, 0.53, 4.66], [5.73, 1.52, 7.7], [3.54, 4.72, 10.62], [0.75, 1.54, 7.32], [3.58, 6.59, 8.53], [9.51, 8.51, 5.45], [1.77, 4.92, 1.65], [10.99, 5.64, 3.42], [5.84, 8.59, 10.85], [4.5, 10.27, 9.14], [3.61, 8.8, 6.93], [2.45, 2.27, 0.72], [5.09, 4.38, 8.17], [0.99, 9.66, 6.62], [6.83, 4.58, 6.0], [5.32, 6.54, 6.29], [7.31, 10.41, 9.4], [7.37, 6.78, 4.23], [5.58, 10.85, 5.37], [7.18, 1.92, 5.22], [2.14, 2.98, 8.92], [4.92, 2.71, 2.27], [4.62, 2.19, 9.83], [8.31, 10.13, 3.74], [3.09, 9.13, 4.3]], "O": [[5.4, 0.26, 0.72], [8.95, 3.22, 6.86], [1.85, 6.68, 5.87], [10.5, 4.08, 1.16], [9.8, 9.81, 8.28], [2.29, 2.83, 3.22], [3.87, 4.21, 5.71], [6.33, 4.48, 3.15], [10.16, 5.72, 6.03], [10.65, 7.47, 7.78], [3.55, 0.6, 2.92], [10.01, 10.38, 1.28], [10.16, 0.54, 5.66], [7.89, 10.87, 6.8], [8.09, 6.89, 10.68], [8.85, 8.17, 2.23], [5.85, 5.94, 10.14], [10.86, 2.41, 2.84], [2.9, 0.75, 8.09], [5.93, 8.2, 8.21], [6.37, 6.73, 1.65], [9.16, 1.26, 8.8], [9.04, 3.88, 4.34], [8.09, 6.8, 6.94], [7.16, 3.26, 9.44], [8.1, 2.25, 1.9], [10.47, 4.04, 8.66], [0.59, 3.71, 5.21], [5.09, 9.22, 2.36], [3.14, 7.19, 1.4], [2.08, 9.75, 2.17], [7.41, 10.19, 1.33], [8.48, 5.37, 2.05], [4.27, 5.11, 2.3]], "Si": [[3.12, 2.99, 10.32], [5.74, 2.92, 8.72], [6.51, 0.83, 6.31], [8.54, 10.83, 8.38], [6.51, 7.07, 0.06], [9.66, 7.24, 6.47], [4.48, 5.46, 9.38], [3.39, 2.07, 2.16], [0.21, 9.07, 8.05], [7.95, 3.32, 5.59], [10.44, 4.79, 4.71], [5.83, 9.78, 1.03], [4.48, 0.85, 8.74], [7.11, 5.85, 2.82], [8.79, 9.88, 2.14], [4.58, 7.51, 7.53], [0.21, 5.55, 1.73], [0.65, 0.25, 6.13], [2.43, 10.61, 3.58], [3.19, 5.54, 1.09], [5.14, 4.78, 6.49], [6.95, 6.29, 5.8], [5.96, 9.42, 9.32]]}}, "density": {"method": "The volume that VASP's r²SCAN+rVV10 gave after the learned potential's quench.", "known_error": "It was 4% from the measured density (root mean square) in 45 oxide glasses and dense films.", "g_per_cm3": 3.37}, "thermal_conductivity": {"method": "Calculated by the harmonic theory of Allen and Feldman, in r²SCAN+rVV10 without spin, by our plane-wave PAW DFT code. That relaxed the cell's atoms again at its volume, to 0.003 eV/Å, and found its force constants by perturbation theory, at 500 eV and Γ. They were interpolated to 4×4×4 wavevectors, with the long-ranged forces of the Born charges. A mode's diffusivity sums its couplings to the others by the heat flux, and we gave that sum's delta function a Gaussian's standard deviation of 1.5 meV, which is four spacings of the lower half of the modes. The modes have Bose–Einstein statistics, and the structure is frozen at every temperature. Anharmonicity, the long free paths of sound waves, any electrons' heat and a film's interfaces are left out.", "known_error": "It usually reads low, and it failed its check on films. For about 55 bulk oxide glasses at room temperature, it gave a median 0.8 of the measured value, and 0.65 to 1.1 for eight in ten. About a quarter of those were measured as diffusivities, which we multiplied by our own heat capacities. For 19 oxide and nitride films the median was 0.8 too, but that range was 0.5 to 1.6, and it predicted the changes between one laboratory's films no better than assuming none. In–Zn and In–Ga–Zn oxides read 0.45 to 0.75, and no oxide of Hf or Zr could be checked. Other temperatures are nearly unchecked, and the cold values can be much lower still, as Si₃N₄'s was at 100 K.", "at_300_k_w_per_m_k": 0.886, "along_x_y_and_z_at_300_k_w_per_m_k": [0.956, 0.925, 0.778], "by_temperature_w_per_m_k": {"100 K": 0.371, "150 K": 0.558, "200 K": 0.7, "250 K": 0.806, "300 K": 0.886, "400 K": 0.994, "500 K": 1.06, "600 K": 1.1}}, "dielectric_response": {"method": "Perturbation theory in r²SCAN+rVV10 by our DFT code, on a shifted 2×2×2 mesh, with the ions' part from the harmonic modes at Γ. One soft mode can dominate that part in a cell.", "known_error": "These weren't themselves checked against measurements. In 356 oxide cells both constants were a median 2% above those of a method in VASP, whose static constant erred by about 25% against measured oxides. That one was 1.6 to 1.8 times too high for five of nine films with much La or Zr, and only 0.4 to 0.6 of the four highest measured constants, those of Nb₂O₅, SrTa₂O₆, LaLuO₃ and a bismuth borate.", "electronic_dielectric_constant": 3.33, "static_dielectric_constant": 9.51, "mean_born_charges_e": {"Al": 2.67, "B": 2.14, "La": 3.97, "N": -2.3, "O": -2.0, "Si": 3.16}}, "run_times": ["r²SCAN+rVV10 relaxation, perturbation theory with a field and Allen–Feldman sums in our DFT code (103 atoms): 432 s on 16 vCPUs (AMD EPYC)."]}